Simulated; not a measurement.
{"series": "recombinative desorption, as the reaction changes (crystal: Si; face: (001)-2×1; cover of the other sites: H; site: neighbouring atoms of two dimers in one row; a guest atom: with one Ga atom as the first atom's partner in its dimer)", "what_changes": "the reaction", "about": "These values are gathered from the members' own records, and the series may have further members that aren't given here. A pair of members is compared in the methods that have both. The methods disagree on it if two put it in opposite orders, each by more than any stated margin, and it's otherwise too close to tell if one is within that margin. Signs are counted likewise. A percentage is null where the mean size is within the margin. Agreement between methods doesn't show that they're right.", "quantities": [{"quantity": "the barrier from the lowest earlier minimum on the surface to the saddle, in eV", "methods_and_checks": ["Plane-wave PAW DFT on slabs in the DFT code, with no zero-point terms. A learned potential proposed the structures, r²SCAN+rVV10 converged them, and any other method is a single point on those. This sort of step missed our check against measurements. Against 6 measured barriers to the desorption of H₂ from Si, Ge and diamond, and of HCl and HBr from Ge, with zero-point terms added and the lowest of our mechanisms for each, r²SCAN+rVV10 was off by 0.33 eV on average (15% of their mean size), and too high in 4. On the same structures the error was 0.34 eV (15%) in HSE06-D3(BJ), 0.43 eV (19%) in rev-vdW-DF2, 0.49 eV (21%) in RPBE. Of 8 differences over 0.3 eV between those cases, r²SCAN+rVV10 had the right sign in 8, and was off by 0.63 eV (39%) on average. Most of the references rest on desorption peaks with an assumed prefactor, and are uncertain by about 15%. The largest misses, on diamond, are each for one mechanism. RPBE has no dispersion term, so can put a state that dispersion binds, as it does a large adsorbed molecule, far too high. The methods' agreement is therefore also counted without it."], "members": [{"member": "Cl* + H* → HCl(g), at neighbouring atoms of two dimers in one row (Si–Cl and Si–H)", "note": "Its own record lists a doubt.", "r²SCAN+rVV10": 2.96, "HSE06-D3(BJ)": 2.94, "rev-vdW-DF2": 2.7, "RPBE": 2.67}, {"member": "H* + H* → H₂(g), at neighbouring atoms of two dimers in one row (Si–H and Si–H)", "r²SCAN+rVV10": 2.29, "HSE06-D3(BJ)": 2.27, "rev-vdW-DF2": 2.03, "RPBE": 2.06}], "agreement": {"margin": 0.03, "all methods but RPBE": {"on_each_member's_sign": {"agree": 2, "disagree": 0}, "on_each_pair's_order": {"agree": 1, "disagree": 0}}, "all methods": {"on_each_member's_sign": {"agree": 2, "disagree": 0}, "on_each_pair's_order": {"agree": 1, "disagree": 0}}, "HSE06-D3(BJ) against r²SCAN+rVV10": {"on_each_member's_sign": {"agree": 2, "disagree": 0}, "on_each_pair's_order": {"agree": 1, "disagree": 0}, "mean_difference": -0.02, "mean_absolute_difference_as_percent_of_the_mean_size": 0.8, "mean_absolute_difference_in_changes_between_members_as_percent_of_their_mean_size": 0.0}, "rev-vdW-DF2 against r²SCAN+rVV10": {"on_each_member's_sign": {"agree": 2, "disagree": 0}, "on_each_pair's_order": {"agree": 1, "disagree": 0}, "mean_difference": -0.26, "mean_absolute_difference_as_percent_of_the_mean_size": 9.9, "mean_absolute_difference_in_changes_between_members_as_percent_of_their_mean_size": 0.0}, "RPBE against r²SCAN+rVV10": {"on_each_member's_sign": {"agree": 2, "disagree": 0}, "on_each_pair's_order": {"agree": 1, "disagree": 0}, "mean_difference": -0.26, "mean_absolute_difference_as_percent_of_the_mean_size": 9.9, "mean_absolute_difference_in_changes_between_members_as_percent_of_their_mean_size": 9.0}}}, {"quantity": "the largest rise on the whole way from the reactants to the products, any desorption included, in eV", "methods_and_checks": ["Plane-wave PAW DFT on slabs in the DFT code, with no zero-point terms. A learned potential proposed the structures, r²SCAN+rVV10 converged them, and any other method is a single point on those. This sort of step missed our check against measurements. Against 6 measured barriers to the desorption of H₂ from Si, Ge and diamond, and of HCl and HBr from Ge, with zero-point terms added and the lowest of our mechanisms for each, r²SCAN+rVV10 was off by 0.33 eV on average (15% of their mean size), and too high in 4. On the same structures the error was 0.34 eV (15%) in HSE06-D3(BJ), 0.43 eV (19%) in rev-vdW-DF2, 0.49 eV (21%) in RPBE. Of 8 differences over 0.3 eV between those cases, r²SCAN+rVV10 had the right sign in 8, and was off by 0.63 eV (39%) on average. Most of the references rest on desorption peaks with an assumed prefactor, and are uncertain by about 15%. The largest misses, on diamond, are each for one mechanism. RPBE has no dispersion term, so can put a state that dispersion binds, as it does a large adsorbed molecule, far too high. The methods' agreement is therefore also counted without it."], "members": [{"member": "Cl* + H* → HCl(g), at neighbouring atoms of two dimers in one row (Si–Cl and Si–H)", "note": "Its own record lists a doubt.", "r²SCAN+rVV10": 3.09, "HSE06-D3(BJ)": 3.09, "rev-vdW-DF2": 3.01, "RPBE": 2.71}, {"member": "H* + H* → H₂(g), at neighbouring atoms of two dimers in one row (Si–H and Si–H)", "r²SCAN+rVV10": 2.29, "HSE06-D3(BJ)": 2.3, "rev-vdW-DF2": 2.19, "RPBE": 2.06}], "agreement": {"margin": 0.03, "all methods but RPBE": {"on_each_member's_sign": {"agree": 2, "disagree": 0}, "on_each_pair's_order": {"agree": 1, "disagree": 0}}, "all methods": {"on_each_member's_sign": {"agree": 2, "disagree": 0}, "on_each_pair's_order": {"agree": 1, "disagree": 0}}, "HSE06-D3(BJ) against r²SCAN+rVV10": {"on_each_member's_sign": {"agree": 2, "disagree": 0}, "on_each_pair's_order": {"agree": 1, "disagree": 0}, "mean_difference": 0.005, "mean_absolute_difference_as_percent_of_the_mean_size": 0.2, "mean_absolute_difference_in_changes_between_members_as_percent_of_their_mean_size": 1.2}, "rev-vdW-DF2 against r²SCAN+rVV10": {"on_each_member's_sign": {"agree": 2, "disagree": 0}, "on_each_pair's_order": {"agree": 1, "disagree": 0}, "mean_difference": -0.09, "mean_absolute_difference_as_percent_of_the_mean_size": 3.3, "mean_absolute_difference_in_changes_between_members_as_percent_of_their_mean_size": 2.5}, "RPBE against r²SCAN+rVV10": {"on_each_member's_sign": {"agree": 2, "disagree": 0}, "on_each_pair's_order": {"agree": 1, "disagree": 0}, "mean_difference": -0.305, "mean_absolute_difference_as_percent_of_the_mean_size": 11.3, "mean_absolute_difference_in_changes_between_members_as_percent_of_their_mean_size": 18.7}}}, {"quantity": "the reaction energy, in eV", "methods_and_checks": ["Plane-wave PAW DFT on slabs in the DFT code, with no zero-point terms. A learned potential proposed the structures, r²SCAN+rVV10 converged them, and any other method is a single point on those. This sort of step missed our check against measurements. Against 6 measured barriers to the desorption of H₂ from Si, Ge and diamond, and of HCl and HBr from Ge, with zero-point terms added and the lowest of our mechanisms for each, r²SCAN+rVV10 was off by 0.33 eV on average (15% of their mean size), and too high in 4. On the same structures the error was 0.34 eV (15%) in HSE06-D3(BJ), 0.43 eV (19%) in rev-vdW-DF2, 0.49 eV (21%) in RPBE. Of 8 differences over 0.3 eV between those cases, r²SCAN+rVV10 had the right sign in 8, and was off by 0.63 eV (39%) on average. Most of the references rest on desorption peaks with an assumed prefactor, and are uncertain by about 15%. The largest misses, on diamond, are each for one mechanism. RPBE has no dispersion term, so can put a state that dispersion binds, as it does a large adsorbed molecule, far too high. The methods' agreement is therefore also counted without it."], "members": [{"member": "Cl* + H* → HCl(g), at neighbouring atoms of two dimers in one row (Si–Cl and Si–H)", "note": "Its own record lists a doubt.", "r²SCAN+rVV10": 3.09, "HSE06-D3(BJ)": 3.09, "rev-vdW-DF2": 3.01, "RPBE": 2.68}, {"member": "H* + H* → H₂(g), at neighbouring atoms of two dimers in one row (Si–H and Si–H)", "r²SCAN+rVV10": 2.27, "HSE06-D3(BJ)": 2.3, "rev-vdW-DF2": 2.19, "RPBE": 2.05}], "agreement": {"margin": 0.03, "all methods but RPBE": {"on_each_member's_sign": {"agree": 2, "disagree": 0}, "on_each_pair's_order": {"agree": 1, "disagree": 0}}, "all methods": {"on_each_member's_sign": {"agree": 2, "disagree": 0}, "on_each_pair's_order": {"agree": 1, "disagree": 0}}, "HSE06-D3(BJ) against r²SCAN+rVV10": {"on_each_member's_sign": {"agree": 2, "disagree": 0}, "on_each_pair's_order": {"agree": 1, "disagree": 0}, "mean_difference": 0.015, "mean_absolute_difference_as_percent_of_the_mean_size": 0.6, "mean_absolute_difference_in_changes_between_members_as_percent_of_their_mean_size": 3.7}, "rev-vdW-DF2 against r²SCAN+rVV10": {"on_each_member's_sign": {"agree": 2, "disagree": 0}, "on_each_pair's_order": {"agree": 1, "disagree": 0}, "mean_difference": -0.08, "mean_absolute_difference_as_percent_of_the_mean_size": 3.0, "mean_absolute_difference_in_changes_between_members_as_percent_of_their_mean_size": 0.0}, "RPBE against r²SCAN+rVV10": {"on_each_member's_sign": {"agree": 2, "disagree": 0}, "on_each_pair's_order": {"agree": 1, "disagree": 0}, "mean_difference": -0.315, "mean_absolute_difference_as_percent_of_the_mean_size": 11.8, "mean_absolute_difference_in_changes_between_members_as_percent_of_their_mean_size": 23.2}}}]}